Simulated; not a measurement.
{"formula": "FeCo7Ir2", "space_group": "P-1", "property": "magnetocrystalline anisotropy and orbital moments", "method": {"name": "r²SCAN with spin–orbit coupling, in the projected form, by second variation, summed by tetrahedra, without the spins' canting", "program": "dft", "known_error": "On 20 ferromagnetic metals in our tests, given their measured structures and orders, it had the measured easy direction for 16 and the anisotropy constant within a factor of two for 10, but another order can reverse its sign. r²SCAN has no unique form for spins that can tilt. On 60 random magnets with small cells, in the DFT code but with smearing, older PAW data and coarser k-meshes, the spin–orbit part in its multicollinear form, which we trust less, differed from the projected form's by a median of 21%, and had the other sign for 6."}, "notes": ["The anisotropy field is 2K/M, the magnetic hardness is √(K/μ₀M²), and the bound on the energy product is for a coercivity as large as that field.", "With so heavy an element, second variation can be a third off a self-consistent result.", "The anisotropy is for 0 K, and includes the dipolar energy. We haven't tested the orbital moments against measurements.", "An element's sites are numbered as they come in the structure.", "The remaining notes are on the crystal's structure and ground state.", "r²SCAN puts the magnetic metals Cr, Fe and Co too low in energy beside many of their compounds, so one that has been made can seem unstable, most of all where that element is among its competing phases.", "r²SCAN can give a metal moments that are too large, or that the real one lacks, and can choose the wrong order."], "values": {"anisotropy_constant_MJ_per_m3": 3.31, "anisotropy_energy_meV_per_magnetic_atom": 0.31, "easy_axis": "[−0.98 1 0.03]", "hard_axis": "[−0.65 −0.70 1]", "direction_is_clear_of_the_k_point_error": true, "anisotropy_field_T": 4.8, "magnetic_hardness_parameter": 1.18, "bound_on_the_energy_product_kJ_per_m3": 595, "spin_magnetisation_T": 1.73, "orbital_moments_μB": {"spins along [−0.98 1 0.03]": {"Fe": 0.073, "Co1": 0.081, "Co2": 0.088, "Co3": 0.081, "Co4": 0.091, "Ir": 0.089}, "spins along [1 0.92 0.32]": {"Fe": 0.077, "Co1": 0.087, "Co2": 0.084, "Co3": 0.088, "Co4": 0.084, "Ir": 0.089}}}, "structure": {"cell": {"a": 4.43, "b": 4.429, "c": 6.787, "alpha": 70.94, "beta": 71.06, "gamma": 80.34}, "sites": [["Fe", "1a", 0, 0, 0], ["Co", "1h", 0.5, 0.5, 0.5], ["Co", "2i", 0.2086, 0.9974, 0.5988], ["Co", "2i", 0.3053, 0.4989, 0.8982], ["Co", "2i", 0.405, 0.9999, 0.2004], ["Ir", "2i", 0.102, 0.4967, 0.2957]], "relaxed_in": "r²SCAN", "starting_structure": "a calculated one from the Alexandria database"}, "ground_state": {"method": "r²SCAN", "program": "dft", "energy_above_hull_meV_per_atom": 52, "magnetic_order": "ferromagnetic"}, "notes_on_the_results": {"notes": ["Spin–orbit coupling is added to the collinear state by second variation. In r²SCAN the spin moments within atomic spheres are Fe 3.04, Co1 1.96, Co2 2.03, Co3 1.95, Co4 2.03, Ir 0.71 μB. The magnetic atoms are taken to be those of Fe, Co1, Co2, Co3 and Co4.", "The easiest direction is [−0.98 1 0.03]. Spins along [1 0.92 0.32] cost 0.307 meV per magnetic atom more, and along [−0.65 −0.70 1], the hardest, 0.733. The barrier between the first two is K = 3.31 MJ/m³, to within about 0.07 from the k-points and how they are summed.", "In meV per magnetic atom, the energy along [1 0.92 0.32] less that along [−0.98 1 0.03] is made of +0.312 from spin–orbit coupling in second variation with smearing, −0.004 from removing the smearing and −0.001 from the dipolar fields between the atoms (without a sample's shape). Half the change in each element's spin–orbit energy is Fe −0.019, Co −0.004, Ir +0.329. That splits what two elements cause together equally between them, and would add up to the first part if second order were exact.", "Orbital moments are means over a site's atoms, projected on orthogonalised (Löwdin) atomic orbitals, in second variation, and positive where parallel to the atom's spin.", "The dipolar part is summed over the spin density of the run without spin–orbit coupling. It leaves out each atom's field on itself, taking an atom to be all the points that lie nearest to it.", "In its projected form, r²SCAN sees the spin density only along the direction that is being tested, so a tilt of the spins away from that direction has no exchange field. Symmetry lets the spins cant when they lie along some of these directions. The projected form leaves out the energy of that canting, which can exceed the whole anisotropy, and reverse its sign.", "The finest k-mesh has 10,935 points. The directions' energies are summed on it by tetrahedra, which have no smearing but converge more slowly with the k-mesh. The density, the spin and orbital moments and the elements' shares have a Gaussian smearing of 0.1 eV. The PAW data and the cutoff, of 627 eV, are the defaults of the DFT code."]}, "run_times": {"this_property": ["r²SCAN single point (10 atoms, 405 k-points, spin-polarised): 46 s on 16 vCPUs (Intel Xeon).", "NumPy and SciPy, dipolar sum over the spin density: 4 s on 16 vCPUs (Intel Xeon).", "r²SCAN single point with force-theorem magnetic anisotropy, continued from the converged state, 2 runs (10 atoms, 405 k-points, spin-polarised): 8.0 min (3,240-point k-mesh for the non-self-consistent bands) and 23 min (10,935-point k-mesh for the non-self-consistent bands) on 16 vCPUs (Intel Xeon).", "Together these used 8.5 vCPU-hours."]}}